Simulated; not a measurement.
{"formula": "Bi4Ta2O11", "space_group": "P-1", "property": "point defect", "of": {"defect": "Ta on Bi's site", "site": ["Bi", "2i", 0.2491, 0.8732, 0.023]}, "method": {"name": "HSE06 supercell at one k-point, with the atoms held where r²SCAN left them after a search in PBEsol, and corrected for its size", "program": "VASP 6.6.1, with our DFT code for the band gap and the permittivities, and pydefect 0.10.1 for the correction", "known_error": "This sort of defect wasn't checked systematically, but donors' levels deeper than 0.1 eV were 0.3 eV from measured ones on average, and anion vacancies' 0.5 eV."}, "notes": ["In such a compound of Bi and Ta, HSE06's gap may be too wide as well as too narrow, and the levels' depths err with it.", "The remaining notes are on the crystal's structure and ground state.", "With spin–orbit coupling a gap in r²SCAN is usually too narrow, so it needn't be nearer the real one than the gap without."], "caution": "Some of these results are doubtful; see the notes after them.", "structure": {"cell": {"a": 6.613, "b": 7.668, "c": 9.942, "alpha": 79.01, "beta": 89.57, "gamma": 89.87}, "sites": [["Bi", "2i", 0.0679, 0.0488, 0.3169], ["Bi", "2i", 0.1096, 0.5459, 0.3317], ["Bi", "2i", 0.2491, 0.8732, 0.023], ["Bi", "2i", 0.2644, 0.3749, 0.0196], ["Ta", "2i", 0.4105, 0.2024, 0.6906], ["Ta", "2i", 0.4155, 0.703, 0.6865], ["O", "2i", 0.0408, 0.0875, 0.1049], ["O", "2i", 0.0947, 0.6131, 0.118], ["O", "2i", 0.1316, 0.2576, 0.651], ["O", "2i", 0.1315, 0.6565, 0.673], ["O", "2i", 0.2832, 0.2691, 0.2623], ["O", "2i", 0.2862, 0.8542, 0.2629], ["O", "2i", 0.3428, 0.9464, 0.713], ["O", "2i", 0.3884, 0.1754, 0.8947], ["O", "2i", 0.4123, 0.6335, 0.9014], ["O", "2i", 0.4821, 0.4537, 0.685], ["O", "2i", 0.4941, 0.7823, 0.4998]], "relaxed_in": "r²SCAN", "starting_structure": "a calculated one from the Materials Project"}, "values": {"host_band_gap_eV": 4.06, "stable_charges": [2, 0], "further_charges_may_be_stable": true, "transition_levels": [{"charges": "+2/0", "above_valence_band_eV": 3.16, "below_conduction_band_eV": 0.9}]}, "ground_state": {"method": "r²SCAN", "program": "our DFT code", "energy_above_hull_meV_per_atom": 0, "magnetic_order": "none"}, "notes_on_the_results": {"notes": ["Charges from +2 to 0 were calculated, in a supercell of 68 atoms whose images lie 10.1 Å apart. There, at one mean-value k-point, away from Γ, VASP relaxed eleven defect structures with PBEsol, and then, with r²SCAN, the best at each charge that the defect held. A relaxation stops, often at its first step in the second functional, once it is predicted to gain under 4 meV more in the first or 8 meV in the second, and that gain is counted. One that runs out of steps may have up to 50 meV left. The size correction (after Kumagai and Oba) uses a static permittivity of 33 to 89 by axis. Of three sites it is on the one that is lowest at a charge of +2, by 0.21 and 1.72 eV in PBEsol. Its other charges were started only there, and on another site its levels may differ. Of the four sites that Bi has, only three were calculated.", "VASP then ran HSE06 on four of the defect's structures and on the perfect cell, with the atoms held. Those are the states that were stable in r²SCAN or might become so, and the hybrid hasn't tested any other charge. The valence-band top is the perfect cell's highest level, moved by r²SCAN's step from its k-point to the true top, and the gap of 4.1 eV is HSE06's by our DFT code. These values leave out spin–orbit coupling, which narrows the ground state's gap by 0.38 eV.", "As the Fermi level rises through the gap, the defect's charge goes from +2 to 0. (+2/0) lies 3.16 eV above the valence-band top and 0.90 eV below the conduction-band bottom. It takes more than one electron at once, but there the charge +1 lies 0.07 eV higher, so near that a negative U isn't shown. No negative state was found to be stable in the gap.", "Counting from the valence-band top, the study from r²SCAN's energies, in the same gap, has (+2/+1) at 3.02 eV; (+1/0) unsettled at 3.28 eV. That study's energy at a charge of +1 isn't plain r²SCAN's, whose self-interaction tends to spread a carrier. The trapped electron's energy is taken from its orbital, as calculated in the same structure without that carrier.", "At a charge of +2, it has 7 O at 2.02 to 2.20 Å, where Bi had 7 O at 2.28 to 2.61 Å. At a charge of 0, it has 7 O at 1.88 to 2.30 Å, where Bi had 7 O at 2.28 to 2.61 Å, and 2 O atoms have moved 0.6 to 0.7 Å towards the defect's site.", "With self-interaction taken out, the study in r²SCAN traps an electron 1.03 eV from the conduction-band bottom, at a charge of +1. Methods can differ by half an eV or more on such a carrier, even on one structure.", "Where Ta has a partly filled d or f shell, its levels are less sure, since its structures and spins are r²SCAN's, and a hybrid too can misplace such a shell. No run was made at a negative charge, since the search stops where PBEsol shows no level of the defect's own for more electrons, so such a state isn't ruled out.", "Places off the site weren't searched at a charge of +2, and so small an ion may lie lower at one. Only the nearest neighbours are listed, so longer bonds may be left out.", "The remaining notes are on the crystal's structure and ground state.", "The ground state's band edges weren't searched for again with spin–orbit coupling, so its gap with that may be too wide.", "Without spin–orbit coupling, a wide gap in r²SCAN of an oxide of Bi is typically within about 10% of the measured edge of absorption."]}, "run_times": {"this_property": ["Our DFT code, r²SCAN single point (34 atoms, 18 k-points): 9 s on 16 vCPUs (AMD EPYC).", "Our DFT code, HSE06 single point with band energies (34 atoms, 18 k-points, bands at 2 k-points): 4.4 min on 16 vCPUs (AMD EPYC).", "Our DFT code, r²SCAN single point with band energies (34 atoms, 48 k-points, bands at 4 k-points): 16 s on 16 vCPUs (AMD EPYC).", "Our DFT code, r²SCAN DFPT Γ-point phonons, permittivity and Born charges with their ground state (34 atoms, 18 k-points, further k-points of its own for the field's response): 2.5 min on 16 vCPUs (AMD EPYC).", "pydefect, finite-size charge corrections, 18 runs: 1 to 3 s each on 4 vCPUs, summing to 40 s.", "Its runs, timed or not, include those on the perfect crystal, and the semilocal search for the defect's structures."]}}